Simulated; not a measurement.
{"formula": "Rb2UO2Cl4·2H2O", "space_group": "P-1", "property": "surface energy and band edges", "of": {"face": "(0 1 0)", "termination": "Cl, with H at 0.31 Å beneath it as cut"}, "method": {"name": "r²SCAN on a slab, with HSE06 for the band edges that are marked so", "program": "dft", "known_error": "In our tests on ten faces, ionisation energies were on average 0.4 eV off in HSE06 and 0.8 in r²SCAN, and up to 1.1 and 1.7 too low (MgO), and seven faces' affinities 0.3 and 0.4 eV off on average, and up to 0.9 and 1.2; the surface energy is untested."}, "notes": ["The slab is bare and stoichiometric. A learned potential (PET-OMat) chose its cut and starting positions, from which r²SCAN relaxed it, with its middle held. A reconstruction may have been missed.", "The remaining notes are on the crystal's structure and ground state.", "Where empty 5f levels set the gap, that in r²SCAN can be far narrower than a hybrid functional's, and we haven't tested it against measurement.", "With spin–orbit coupling a gap in r²SCAN is usually too narrow, so it needn't be nearer the real one than the gap without."], "caution": "Some of these results are doubtful; see the notes after them.", "values": {"surface_energy_J_per_m2": 0.12, "ionisation_energy_eV": 7.34, "electron_affinity_eV": 4.74, "ionisation_energy_hse06_eV": 8.11, "electron_affinity_hse06_eV": 3.84, "gap_at_face_eV": 2.6, "tensile_surface_stress_averaged_over_directions_N_per_m": 0.2, "outer_atoms_move_out_from_slab_middle_A": {"Cl": -0.05}}, "structure": {"cell": {"a": 6.834, "b": 6.916, "c": 7.444, "alpha": 91.94, "beta": 100.98, "gamma": 118.91}, "sites": [["Rb", "2i", 0.4301, 0.7588, 0.2571], ["U", "1a", 0, 0, 0], ["O", "2i", 0.2497, 0.9836, 0.9882], ["O", "2i", 0.2502, 0.7701, 0.5767], ["H", "2i", 0.1017, 0.7586, 0.5691], ["H", "2i", 0.2536, 0.6684, 0.6615], ["Cl", "2i", 0.1692, 0.3831, 0.8588], ["Cl", "2i", 0.2074, 0.2236, 0.3431]], "relaxed_in": "r²SCAN", "starting_structure": "a measured one from the Crystallography Open Database", "slab": {"atoms": 45, "thickness_A": 18.0, "surface_cell": {"a": 6.83, "b": 7.44, "gamma": 79.0}}}, "ground_state": {"method": "r²SCAN", "program": "dft", "energy_above_hull_meV_per_atom": 0, "magnetic_order": "none"}, "notes_on_the_results": {"notes": ["The face is weakly bound and r²SCAN lacks long-range dispersion forces, so its surface energy may be too low.", "The band edges in HSE06 rest on its gap for the crystal, of 4.27 eV. Spin–orbit coupling, which is left out, may narrow this gap, as it does those of UO₃'s forms by 0.4 to 1.0 eV (Wei et al., 2025). Without it, HSE06's gaps for four of those are 0.3 to 1.3 eV wider than the measured ones. A uranyl group also absorbs light from about 2.5 eV (Skrodzki et al., 2018, Sci. Rep. 8, 11629), by an excitation within the group, which a band gap leaves out.", "The cut breaks 8.0 Rb–Cl (3.39 to 3.42 Å) bonds per nm², besides 4.0 H–Cl (2.41 Å) contacts, for the two new faces together.", "The values leave out spin–orbit coupling, which takes the crystal's gap from 2.60 to 2.34 eV, and can move both band edges."]}, "run_times": {"this_property": ["The learned potential PET-OMat, first guess at the structure, which DFT may not use (15 atoms): 7 s on 4 vCPUs (AMD EPYC).", "The learned potential PET-OMat, screening and relaxations of candidate slabs, 3 runs (at most 128 atoms): from 99 s (1 face) to 8.5 min (14 faces) on 16 vCPUs, summing to 13 min.", "r²SCAN relaxation in a fixed cell, 8 runs (9 k-points, cell with vacuum): from 23 s (30 atoms, 6 steps) to 59 s (45 atoms, 7 steps) on 16 vCPUs, summing to 4.9 min.", "r²SCAN single point, 8 runs (9 k-points, cell with vacuum): from 10 s (30 atoms) to 24 s (45 atoms) on 16 vCPUs, summing to 2.1 min.", "r²SCAN single point, 7 runs: from 16 s (15 atoms, 36 k-points) to 37 s (30 atoms, 4 k-points, cell with vacuum) on 4 vCPUs (Intel Xeon), summing to 3.0 min.", "r²SCAN single point with band energies, 4 runs (45 atoms, 9 k-points, bands at 20 k-points, cell with vacuum): 20 to 57 s each on 16 vCPUs, summing to 2.7 min.", "r²SCAN single point with band energies, 2 runs (15 atoms, bands at 1 k-point): 15 s (3×3×3 k-mesh) and 22 s (48 k-points) on 4 vCPUs (Intel Xeon).", "HSE06 single point with band energies (15 atoms, 48 k-points, bands at 2 k-points): 2.6 min on 16 vCPUs (AMD EPYC).", "HSE06 single point, 4 runs (30 atoms, 4 k-points, cell with vacuum): 5.4 to 7.7 min each on 16 vCPUs, summing to 26 min.", "Together these used 14 vCPU-hours.", "These runs were for 4 cuts of its faces together."]}}